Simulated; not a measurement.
{"formula": "RbNaZrS3", "space_group": "C2/c", "property": "band gap", "method": {"name": "HSE06, without phonons or spin–orbit coupling, but for the values that name the coupling", "program": "dft", "known_error": "In our tests on 150 semiconductors to which it gave 1 to 4 eV, HSE06 missed the measured gap by 0.3 eV on average, and was up to about 1 eV too narrow in ionic ones."}, "notes": ["HSE06's band edges were sought on its k-mesh, at points where the ground state's bands lie at or near their edges, and where its own levels pointed to a narrower gap. So a place that symmetry doesn't fix is usually taken from those bands, and is only rough.", "Coordinates of k are in the reciprocal axes of the conventional cell."], "values": {"band_gap_eV": 2.89, "gap_type": "indirect", "valence_top_at": "Γ", "conduction_bottom_at": "near k = (0.16, 0.99, 0.21)", "least_direct_gap_eV": 2.97, "least_direct_gap_at": "Γ", "band_gap_with_spin_orbit_eV": 2.89}, "structure": {"cell": {"a": 7.032, "b": 13.678, "c": 6.835, "beta": 101.37}, "sites": [["Rb", "4e", 0, 0.2437, 0.25], ["Na", "4e", 0, 0.9249, 0.25], ["Zr", "4e", 0, 0.5544, 0.25], ["S", "4e", 0, 0.727, 0.25], ["S", "8f", 0.2329, 0.4599, 0.5011]], "relaxed_in": "r²SCAN+rVV10", "starting_structure": "a calculated one, made by putting other elements into a structure from the Materials Project or the Crystallography Open Database and relaxing it with the learned potential PET-OMat"}, "ground_state": {"method": "r²SCAN+rVV10", "program": "dft", "energy_above_hull_meV_per_atom": 34, "band_gap_eV": 2.3, "magnetic_order": "none"}, "notes_on_the_results": {"notes": ["Spin–orbit coupling doesn't change the gap in r²SCAN on this structure, and so is taken not to change HSE06's."]}, "run_times": {"this_property": ["HSE06 single point with band energies (12 atoms, 32 k-points, bands at 3 k-points): 13 s on 16 vCPUs (AMD EPYC).", "r²SCAN single point, 2 runs (12 atoms): 12 s (32 k-points) and 28 s (135 k-points) on 4 vCPUs (Intel Xeon).", "r²SCAN single point with band energies (12 atoms, 32 k-points, bands at 80 k-points): 6 s on 16 vCPUs (AMD EPYC).", "r²SCAN single point with band energies, 2 runs (12 atoms, 32 k-points): 8 s (bands at 20 k-points) and 15 s (bands at 15 k-points) on 4 vCPUs.", "r²SCAN+SOC single point with band energies (12 atoms, 32 k-points, with a search for the band edges over many further k-points): 10 s on 16 vCPUs (AMD EPYC).", "Together these used 12 vCPU-minutes.", "Of these, the runs added for a study of the band edges with spin–orbit coupling (methods run: r²SCAN, r²SCAN+SOC) used 8.5 vCPU-minutes.", "A calculation may also rest on runs that weren't added for it."]}}